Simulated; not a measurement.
{"formula": "ScHfZr", "space_group": "I4mm", "property": "Bader charges", "method": {"name": "r²SCAN, with Bader's analysis of the density", "program": "our DFT code", "known_error": "In our tests on over 100 crystals, our DFT code's and VASP's mean charges of an element differed by 0.01 e in the median, and by about 0.3 e at most, in perchlorates, where our DFT code's match a calculation with all the electrons."}, "notes": ["A Bader charge is not an oxidation state: in a salt it's usually smaller, and in an alloy it also counts how the atoms share the space.", "Our own script averages the atoms' charges, and gives any maximum of the density on a bond between two like atoms of a non-metal or metalloid to those atoms.", "Electrons between the atoms, as in an electride, count as an atom's unless the density has a maximum there.", "The values leave out spin–orbit coupling."], "values": {"mean_charges_e": {"Sc": 1.04, "Hf": -0.81, "Zr": -0.24}, "mean_basin_volumes_Å3": {"Sc": 15.5, "Hf": 28.8, "Zr": 26.2}}, "structure": {"cell": {"a": 3.111, "c": 14.553}, "sites": [["Sc", "2a", 0, 0, 0], ["Hf", "2a", 0, 0, 0.3323], ["Zr", "2a", 0, 0, 0.6789]], "relaxed_in": "r²SCAN", "starting_structure": "a calculated one from the Alexandria database"}, "ground_state": {"method": "r²SCAN", "program": "our DFT code", "energy_above_hull_meV_per_atom": 104, "magnetic_order": "none"}, "run_times": {"this_property": ["Our DFT code, r²SCAN single point with Bader charges (3 atoms, 3,087 k-points): 27 s on 4 vCPUs (AMD EPYC)."]}}